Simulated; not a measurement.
{"conductor": "Rh (fcc)", "boundary": "Σ7 (321)[-111] symmetric tilt boundary", "disorientation_deg": 38.2, "guest": "W", "series": ["The resistance that guests add to the Σ7 (321)[-111] symmetric tilt boundary of Rh (fcc)", "The resistance that W adds to conductors' grain boundaries"], "method": "Landauer transmission at zero bias between two semi-infinite perfect crystals, from plane-wave PAW DFT in our DFT code, in r²SCAN, PBEsol and LAK (the meta-GGA of Lebeda, Aschebrock and Kümmel), all on one structure. The junction's potential comes from a slab of 96 atoms, with about 15 Å or more of each crystal, k-points that span 38 Å or more, a Gaussian smearing of 0.1 eV and no search for lower electronic states. Each crystal's potential comes from a bulk run of its own. The plane waves fade out smoothly around 450 eV in r²SCAN, 360 eV in PBEsol and 570 eV in LAK. The conductance per area, G, is averaged over the electrons' energies at 300 K, with the atoms at rest, and is summed over 447 inequivalent k-points in r²SCAN, which the program refined. With G₁ and G₂ the perfect crystals' ballistic conductances, the specific resistance is 1/G − (1/G₁ + 1/G₂)/2, a formula that takes the arriving electrons' directions to be randomised. 1 fΩ m² is 10⁻¹⁵ Ω m². Those sizes and methods are of the cell with 3.7 guests per nm². The clean boundary has the same cutoffs, in its own repeat.", "structure_found_by": "The clean boundary is flat, ordered and at 0 K. 1,778 trials on interatomic potentials, ranked by the learned potential PET-MAD, proposed its forms. r²SCAN relaxed the best in a periodic bicrystal, whose boundaries are about 12 Å apart, and this is the lowest that ended soundly, or the simplest that ties with it. It was then set between two perfect crystals at r²SCAN's lattice, which were held at the offset of that bicrystal's grains, and r²SCAN relaxed the 19 Å between them again, in a slab with about 7 Å or more of each. At 1.23 guests per nm², a learned potential proposed the guest's sites, r²SCAN relaxed 6 of them, and the lowest sound one was taken. Each denser cell starts from that site in a smaller repeat, with no new search, so it needn't be the lowest form at its coverage, and whether it would form wasn't calculated. Every cell was relaxed as a bicrystal with guests at one of its two boundaries, whose grains could part and slide, and then between perfect crystals as the clean one was. The guests are an ordered array, and not a random one. The dilute guest had no moment over 0.1 μB, so no cell has spin.", "tests": "On 15 ordered grain boundaries in 11 conductors, 25 Å of each crystal in the slab changed the resistance by at most 0.5%. Relaxing a region about 10 Å thicker around each of those boundaries changed its resistance by at most 2%. As a second code, SIESTA with TBtrans repeated 200 of our smaller ordered boundaries in PBEsol, on the same structures and by the same formula. Of those, 95 had a guest, and 183 were drawn at random. It gave no result on 2 more. Our DFT code's whole resistance differed from SIESTA's by a median 1.3%, and by at most 20%. In seven null tests, in which the guest was the host's own atom in a shaken supercell, the resistance came within 1.5% of the clean boundary's, and our margin for a real change is twice that. Without the refined run, what the guests add in the main method moved by a median 0.2% of the clean boundary's resistance, and by at most 3%, in 51 cells of 19 cases. A null test at copper's coherent twin was then 3.6% off, so without that run the margin is 7% at a boundary that reflects under a tenth.", "lab_check": "We found no usable measurement of what a known amount of an impurity adds to a boundary's resistance. On elemental metals' clean boundaries this method missed its lab check, as in earlier studies, since real polycrystals resisted up to several times as much.", "the_dilute_site": {"about": "In r²SCAN, PBEsol and RPBE, on r²SCAN's structures, scaled to each method's lattice, at a fixed length and at 0 K. A negative energy favours the boundary over the guest's lowest site in the bulk. In 20 tests, twice the area moved such an energy by about 0.04 eV on average (3 to 6% of the mean size), and by 0.2 eV at most. The lab check above isn't of these energies.", "sort": "in place of Rh", "distance_from_the_boundary's_plane_A": 2.9, "segregation_energy_eV": {"r²SCAN": -0.01, "PBEsol": -0.01, "RPBE": -0.02}}, "by_coverage": [{"guests_per_nm2": 1.23, "guests'_spacing_along_their_rows_and_between_those_A": [8.5, 9.6], "doubts": ["Some of these results are doubtful; see the notes after them."], "results": {"r²SCAN": {"specific_resistance_fOhm_m2": 0.553, "conductance_per_fOhm_m2": 1.015, "perfect_crystal's_ballistic_conductance_per_fOhm_m2": 2.31, "percent_of_channels_reflected": 56.1, "program's_estimate_of_the_k_sum's_error_in_the_conductance_percent": 0.9}, "PBEsol": {"specific_resistance_fOhm_m2": 0.558, "conductance_per_fOhm_m2": 1.007, "perfect_crystal's_ballistic_conductance_per_fOhm_m2": 2.3, "percent_of_channels_reflected": 56.2, "program's_estimate_of_the_k_sum's_error_in_the_conductance_percent": 0.9}, "LAK": {"specific_resistance_fOhm_m2": 0.541, "conductance_per_fOhm_m2": 1.03, "perfect_crystal's_ballistic_conductance_per_fOhm_m2": 2.33, "percent_of_channels_reflected": 55.8, "program's_estimate_of_the_k_sum's_error_in_the_conductance_percent": 0.8}}, "clean_boundary's_specific_resistance_fOhm_m2": {"r²SCAN": 0.503, "PBEsol": 0.507, "LAK": 0.495}, "added_resistance_fOhm_m2": {"r²SCAN": 0.049, "PBEsol": 0.051, "LAK": 0.047}, "added_as_percent_of_the_clean": {"r²SCAN": 10, "PBEsol": 10, "LAK": 9}, "agreement": "All 3 methods with a value have it raise the resistance, by 9% to 10%.", "in_r²SCAN": {"guest's_neighbours_within_1.25_times_its_shortest_bonds_A": {"Rh": [2.59, 2.61, 2.64, 2.65, 2.66, 2.67, 2.67, 2.68, 2.68, 2.69, 2.7, 2.7]}, "widening_over_the_clean_boundary_A": 0.01, "grains'_slide_from_the_start_A": 0.02, "largest_change_in_a_distance_under_3.5_A_from_the_start_A": 0.02, "guest's_Bader_charge_e": 1.18}, "notes_on_the_results": {"doubts": ["In r²SCAN and PBEsol and LAK this cell or the clean one lacks the second, refined self-consistent run, so their difference is less sure."]}}, {"guests_per_nm2": 3.7, "guests'_spacing_along_their_rows_and_between_those_A": [4.7, 5.8], "doubts": ["Some of these results are doubtful; see the notes after them."], "results": {"r²SCAN": {"specific_resistance_fOhm_m2": 0.676, "conductance_per_fOhm_m2": 0.9025, "perfect_crystal's_ballistic_conductance_per_fOhm_m2": 2.31, "percent_of_channels_reflected": 61.0, "program's_estimate_of_the_k_sum's_error_in_the_conductance_percent": 0.8}, "PBEsol": {"specific_resistance_fOhm_m2": 0.681, "conductance_per_fOhm_m2": 0.8957, "perfect_crystal's_ballistic_conductance_per_fOhm_m2": 2.29, "percent_of_channels_reflected": 61.0, "program's_estimate_of_the_k_sum's_error_in_the_conductance_percent": 0.8}, "LAK": {"specific_resistance_fOhm_m2": 0.669, "conductance_per_fOhm_m2": 0.9102, "perfect_crystal's_ballistic_conductance_per_fOhm_m2": 2.33, "percent_of_channels_reflected": 60.9, "program's_estimate_of_the_k_sum's_error_in_the_conductance_percent": 0.8}}, "clean_boundary's_specific_resistance_fOhm_m2": {"r²SCAN": 0.503, "PBEsol": 0.507, "LAK": 0.495}, "added_resistance_fOhm_m2": {"r²SCAN": 0.172, "PBEsol": 0.174, "LAK": 0.174}, "added_as_percent_of_the_clean": {"r²SCAN": 34, "PBEsol": 34, "LAK": 35}, "agreement": "All 3 methods with a value have it raise the resistance, by 34% to 35%.", "in_r²SCAN": {"guest's_neighbours_within_1.25_times_its_shortest_bonds_A": {"Rh": [2.6, 2.61, 2.66, 2.66, 2.67, 2.68, 2.69, 2.69, 2.69, 2.7, 2.7, 2.7]}, "widening_over_the_clean_boundary_A": 0.03, "grains'_slide_from_the_start_A": 0.09, "largest_change_in_a_distance_under_3.5_A_from_the_start_A": 0.05, "guest's_Bader_charge_e": 1.15}, "notes_on_the_results": {"doubts": ["In r²SCAN and PBEsol and LAK this cell or the clean one lacks the second, refined self-consistent run, so their difference is less sure."]}}], "the_boundary": {"about": "In r²SCAN, for the clean boundary in the periodic bicrystal. A bond joins atoms within 3.24 Å. An atom is disturbed if its neighbours lie, as a root mean square, over a tenth of the shortest bond from their places in either grain.", "lattice_constants_A": [3.801, 3.801, 3.801], "energy_J_m2": 1.349, "excess_volume_A3_per_A2": 0.25, "repeat's_area_A2": 27.0, "the_boundary's_plane_is": "a glide plane", "disturbed_atoms_per_nm2": 37.0, "net_bonds_missing_per_nm2": 22.2, "shortest_distances_A": {"bicrystal": {"Rh–Rh": 2.48}, "bulk": {"Rh–Rh": 2.69}}}, "structure_at_3.7_guests_per_nm2": {"guest's_place_among_the_atoms_between_counted_from_0": 12, "repeat_in_the_plane_A": [[4.3886, 4.1051, 0.0], [-2.1943, 4.1051, 0.0]], "lower_crystal": {"fills_the_heights_below_A": 3.177, "vectors_A": [[-2.1943, 4.1051, 0.0], [-4.3886, -4.1051, 0.0], [0.0, -2.639, 0.5079]], "atoms_A": [["Rh", 0.553, 3.37, 5.97]]}, "atoms_between_A": [["Rh", 0.561, 4.258, 3.429], ["Rh", 0.546, 1.611, 3.945], ["Rh", -1.64, 3.087, 4.431], ["Rh", 2.749, 4.543, 4.968], ["Rh", 0.548, 5.996, 5.46], ["Rh", 0.554, 3.375, 5.968], ["Rh", 0.544, 0.737, 6.475], ["Rh", 2.754, 6.306, 7.01], ["Rh", 2.761, 3.688, 7.503], ["Rh", 0.564, 5.126, 8.023], ["Rh", 0.554, 2.487, 8.518], ["Rh", -1.636, 3.949, 9.057], ["W", 2.764, 5.442, 9.55], ["Rh", 2.737, 2.789, 9.996], ["Rh", 0.568, 4.258, 10.574], ["Rh", 0.553, 1.676, 11.044], ["Rh", 2.554, 6.963, 11.658], ["Rh", 2.804, 4.497, 11.975], ["Rh", -0.548, 4.518, 12.987], ["Rh", 1.437, 2.895, 13.312], ["Rh", 1.576, 5.758, 13.852], ["Rh", 3.807, 4.233, 14.402], ["Rh", -0.638, 2.747, 14.901], ["Rh", -0.618, 5.422, 15.412], ["Rh", 1.583, 3.947, 15.886], ["Rh", 1.565, 6.573, 16.409], ["Rh", 3.76, 5.116, 16.927], ["Rh", -0.629, 3.652, 17.43], ["Rh", 1.564, 2.19, 17.94], ["Rh", 1.568, 4.827, 18.435], ["Rh", 1.561, 7.464, 18.959], ["Rh", -0.632, 1.893, 19.458], ["Rh", -0.631, 4.529, 19.955], ["Rh", 1.564, 3.065, 20.475], ["Rh", 1.56, 5.7, 20.974], ["Rh", 3.76, 4.238, 21.493]], "upper_crystal": {"fills_the_heights_above_A": 21.741, "vectors_A": [[2.1943, -4.1051, 0.0], [4.3886, 4.1051, 0.0], [0.0, 2.639, 0.5079]], "atoms_A": [["Rh", 1.566, 7.458, 18.947]]}}, "notes_on_the_results": {"doubts": ["In r²SCAN the guest hardly binds to this boundary, if at all, so it wouldn't gather there. Its site lies 2.9 Å from the plane, inside a grain."]}, "run_times": ["r²SCAN relaxation between two leads, in our DFT code (64 atoms): 12 s on one H200.", "r²SCAN relaxation of a bicrystal and its third vector, in our DFT code (144 atoms): 13 s on one H100.", "r²SCAN relaxation of a bicrystal and its third vector, in our DFT code (144 atoms): 113 s on 32 vCPUs (Intel Xeon).", "r²SCAN relaxation between two leads, in our DFT code, 2 runs (64 to 192 atoms): 18 to 26 s each on one H100.", "r²SCAN transmission in our DFT code, 3 runs (96 to 288 atoms): 62 to 362 s each on one H100.", "PBEsol transmission in our DFT code, 2 runs (96 to 288 atoms): 71 to 335 s each on one H100.", "LAK transmission in our DFT code, 2 runs (96 to 288 atoms): 82 to 457 s each on one H100.", "PBEsol transmission in our DFT code (96 atoms): 1,004 s on 32 vCPUs (Intel Xeon).", "LAK transmission in our DFT code (96 atoms): 832 s on 32 vCPUs (Intel Xeon).", "r²SCAN relaxation of a bicrystal and its third vector, in our DFT code, 2 runs (48 atoms): 85 to 108 s each on 16 vCPUs (AMD EPYC, Intel Xeon)."]}